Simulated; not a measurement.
{"material": "LaAl₀.₂₅Sc₀.₇₅O₃/SrZr₀.₅Hf₀.₅O₃ on SrZr₀.₅Hf₀.₅O₃(001)", "family": "junctions of perovskite oxides", "design": {"substrate": "SrZr0.5Hf0.5O3", "face": "001", "first": "LaAl0.25Sc0.75O3", "second": "SrZr0.5Hf0.5O3"}, "junction": "LaAl₀.₂₅Sc₀.₇₅O₃/SrZr₀.₅Hf₀.₅O₃ on SrZr₀.₅Hf₀.₅O₃(001)", "structure": "perovskite", "substrate": "SrZr₀.₅Hf₀.₅O₃", "face": "(001)", "method": {"program": "dft", "version": "0.2.0 for most permittivities and relaxations of superlattices", "settings": "PAW at 520 eV. Each layer is relaxed in r²SCAN as a strained bulk crystal. Its band edges are those of a dielectric-dependent hybrid, which is PBE0 with its share of exact exchange set once to the inverse of the layer's electronic permittivity in r²SCAN. r²SCAN adds the shifts from a finer k-mesh and from spin–orbit coupling. The potentials at the atoms of an r²SCAN superlattice line up the two layers, whose middles are held while the interfaces relax, and the barriers are the mean of its two interfaces'."}, "check_against_measurements": {"summary": "The barrier for holes was compared with five measured junctions (Schafranek et al., 2011; Treske et al., 2015; Baniecki et al., 2017; Kim et al., 2019; Hoffmann et al., 2026), which are too few for a verdict. Two of the five are photoemission values that their authors think 0.3 and 0.4 eV too small, and two more junctions were left out since laboratories disagree. Its mean error was 0.58 eV in a value, more than the measured values' mean size of 0.34 eV, and 0.43 eV in a change between two junctions, which beats predicting no change (0.73 eV) only through one of the five. Two barriers calculated as 1.1 eV were measured as 0.16 and 0.30 eV, and one calculated as −0.54 eV as 0.15 eV. HSE06, which hadn't been chosen beforehand, did better on the same five, with 0.37 eV in a value and 0.16 eV in a change. The barrier for electrons did worse than predicting no change, with a mean error of 1.2 eV on six junctions, whose values were derived from valence offsets and gaps, or from tunnelling fits that their authors call underestimates (Kim et al., 2017 and 2019; Cho et al., 2021). Alloys and the gaps are unchecked.", "properties": {"barrier for holes": {"bar": "missed, with too few cases, an error in a change of 0.43 eV, against a bar of 0.35 and 0.73 for predicting no change, and an error in a value of 0.58 eV, against a bar of 0.17", "least_change_taken_as_resolved": "0.75 eV"}}, "failed": {"barrier for electrons": "an error in a change of 0.83 eV, against a bar of 0.13 and 0.27 for predicting no change"}}, "warnings": "An alloy is one small ordered cell, the interfaces are undoped, and the atoms don't vibrate. Whether a layer could be grown, or would relax its strain, separate or take another structure, is untested. Each bulk layer keeps a centre of inversion, so a ferroelectric is calculated unpolarised. The superlattice's free planes can polarise. In five junctions with a titanate, barring their moves in the plane changed the r²SCAN line-up by up to 0.05 eV. Relaxed in the DFT code's r²SCAN, eleven alloys' lattice constants lay from 0.1% below to 0.8% above the interpolated ones, so an alloy's strains can be out by that much. Two B cations in equal amounts are in rock-salt order, whose gap may be far from a random alloy's. The layers share an AO plane at one interface and a BO₂ plane at the other, and the barriers are the mean of the two. Those planes leave no charge even where the cations' valences differ, so any electron gas is left out.", "definitions": "The barrier for electrons is the second layer's conduction edge less the first's, and that for holes is the first's valence edge less the second's. Of the four methods, the last is the result, and the only one that the check against measurements speaks of. The substrate only sets the lattice in the plane. Strain is positive under tension, against a lattice that in an alloy is interpolated linearly between calculated ones.", "barriers_from_the_first_layer_into_the_second_eV": {"r²SCAN": {"electrons": -0.255, "holes": 0.359}, "HSE06": {"electrons": -0.573, "holes": 0.38}, "dielectric-dependent hybrid": {"electrons": -0.474, "holes": 0.512}, "that hybrid with spin–orbit coupling": {"electrons": -0.507, "holes": 0.505}}, "calculated_alignment": "staggered (type II)", "layers": [{"material": "LaAl₀.₂₅Sc₀.₇₅O₃", "is_an_ordered_model_of_an_alloy": true, "strains_along_the_cell_vectors_in_the_plane_percent": [2.77, 2.77], "principal_strains_in_the_plane_percent": [2.77, 2.77], "strain_along_the_growth_percent": -1.83, "mean_bonds_A": {"Al–O": 1.985, "Sc–O": 2.115}, "mean_B_O_B_angles_degrees": {"in the plane": 153.0, "across the plane": 148.9}, "electronic_permittivity_r2scan": 4.57, "share_of_exact_exchange": 0.219, "orbitals_of_the_edges_r2scan": {"valence": {"O 2p": 0.976, "La 5p": 0.008, "La 5d": 0.007, "La 4f": 0.006}, "conduction": {"O 2p": 0.029, "Sc 3d": 0.553, "La 5d": 0.116, "La 4f": 0.3}}, "gap_eV": {"r²SCAN": 4.404, "HSE06": 5.736, "dielectric-dependent hybrid": 6.172, "that hybrid with spin–orbit coupling": 6.169}, "structure_before_relaxing_A": {"symbols": ["O", "O", "O", "O", "O", "O", "O", "O", "O", "O", "O", "O", "Al", "Sc", "Sc", "Sc", "La", "La", "La", "La"], "cell": [[5.796, 0.0, 0.0], [0.0, 5.796, 0.0], [0.0, 0.0, 7.847477]], "positions": [[1.3041, 1.5939, -0.196166], [4.2021, 1.3041, 0.196166], [1.5939, 4.4919, -0.196166], [4.4919, 4.2021, 0.196166], [0.28983, 0.0, 1.961869], [2.60817, 2.898, 1.961869], [1.3041, 1.5939, 4.119905], [4.2021, 1.3041, 3.727572], [1.5939, 4.4919, 4.119905], [4.4919, 4.2021, 3.727572], [-0.28983, 0.0, 5.885607], [3.18783, 2.898, 5.885607], [0.0, 0.0, 0.0], [2.898, 2.898, 0.0], [0.0, 0.0, 3.923738], [2.898, 2.898, 3.923738], [2.898, 0.0, 1.961869], [0.0, 2.898, 1.961869], [2.898, 0.0, 5.885607], [0.0, 2.898, 5.885607]]}, "structure_after_relaxing_A": {"symbols": ["O", "O", "O", "O", "O", "O", "O", "O", "O", "O", "O", "O", "Al", "Sc", "Sc", "Sc", "La", "La", "La", "La"], "cell": [[5.796, 0.0, 0.0], [0.0, 5.796, 0.0], [-0.004282, -0.031607, 7.831376]], "positions": [[1.217824, 1.553261, 7.48138], [4.235905, 1.209073, 0.360235], [1.555813, 4.55532, 7.471141], [4.573894, 4.211132, 0.349996], [0.494972, 0.129498, 1.847747], [2.352315, 3.069346, 1.948454], [1.159067, 1.721448, 4.262638], [4.06219, 1.13677, 3.536118], [1.729528, 4.627624, 4.295258], [4.632651, 4.042945, 3.568738], [5.296746, -0.161105, 5.983629], [3.439403, 2.695047, 5.882922], [0.0, -0.0, 0.0], [2.898, 2.898, 0.0], [-0.002141, -0.015803, 3.915688], [2.895859, 2.882197, 3.915688], [2.928296, -0.215316, 1.915269], [-0.03114, 2.650863, 1.91661], [2.863422, 0.18371, 5.916106], [0.026858, 3.113531, 5.914765]]}}, {"material": "SrZr₀.₅Hf₀.₅O₃", "is_an_ordered_model_of_an_alloy": true, "strains_along_the_cell_vectors_in_the_plane_percent": [0.0, 0.0], "principal_strains_in_the_plane_percent": [0.0, 0.0], "strain_along_the_growth_percent": -0.1, "mean_bonds_A": {"Zr–O": 2.099, "Hf–O": 2.083}, "mean_B_O_B_angles_degrees": {"in the plane": 157.1, "across the plane": 156.4}, "electronic_permittivity_r2scan": 4.16, "share_of_exact_exchange": 0.24, "orbitals_of_the_edges_r2scan": {"valence": {"O 2p": 0.979, "Sr 5s": 0.009}, "conduction": {"O 2p": 0.025, "Zr 4d": 0.577, "Hf 5d": 0.398}}, "gap_eV": {"r²SCAN": 4.507, "HSE06": 5.542, "dielectric-dependent hybrid": 6.21, "that hybrid with spin–orbit coupling": 6.167}, "structure_before_relaxing_A": {"symbols": ["O", "O", "O", "O", "O", "O", "O", "O", "O", "O", "O", "O", "Zr", "Hf", "Hf", "Zr", "Sr", "Sr", "Sr", "Sr"], "cell": [[5.796, 0.0, 0.0], [0.0, 5.796, 0.0], [0.0, 0.0, 8.197]], "positions": [[1.3041, 1.5939, -0.20492], [4.2021, 1.3041, 0.20492], [1.5939, 4.4919, -0.20492], [4.4919, 4.2021, 0.20492], [0.289808, 0.0, 2.04925], [2.608192, 2.898, 2.04925], [1.3041, 1.5939, 4.30342], [4.2021, 1.3041, 3.89358], [1.5939, 4.4919, 4.30342], [4.4919, 4.2021, 3.89358], [-0.289808, 0.0, 6.14775], [3.187808, 2.898, 6.14775], [0.0, 0.0, 0.0], [2.898, 2.898, 0.0], [0.0, 0.0, 4.0985], [2.898, 2.898, 4.0985], [2.898, 0.0, 2.04925], [0.0, 2.898, 2.04925], [2.898, 0.0, 6.14775], [0.0, 2.898, 6.14775]]}, "structure_after_relaxing_A": {"symbols": ["O", "O", "O", "O", "O", "O", "O", "O", "O", "O", "O", "O", "Zr", "Hf", "Hf", "Zr", "Sr", "Sr", "Sr", "Sr"], "cell": [[5.796, 0.0, 0.0], [0.0, 5.796, 0.0], [-0.002246, 0.0, 8.189065]], "positions": [[1.258026, 1.649595, 7.879129], [4.145731, 1.257909, 0.310324], [1.648023, 4.538091, 7.878741], [4.535728, 4.146405, 0.309935], [0.416595, 0.094715, 2.05518], [2.480282, 2.992715, 2.039353], [1.246607, 1.640091, 4.404856], [4.157149, 1.248405, 3.784597], [1.636605, 4.547595, 4.404468], [4.547146, 4.155909, 3.784209], [5.377159, -0.094715, 6.133885], [3.313472, 2.803285, 6.149712], [-0.0, -0.0, -0.0], [2.898, 2.898, -0.0], [-0.001123, -0.0, 4.094532], [2.896877, 2.898, 4.094532], [2.930439, -0.157809, 2.046611], [-0.033562, 2.740191, 2.047921], [2.863315, 0.157809, 6.142454], [0.031316, 3.055809, 6.141144]]}}], "superlattice": {"thicknesses_A": {"LaAl₀.₂₅Sc₀.₇₅O₃": 21.5, "SrZr₀.₅Hf₀.₅O₃": 26.6}, "atoms_held": [1, 3, 6, 8, 11, 14, 17, 20, 23, 26, 29, 31, 34, 36, 39, 42, 45, 48, 51, 53, 56, 59, 63, 66, 70, 73, 76, 79, 82, 85, 89, 92, 95, 98, 102, 105, 108, 111, 115, 118], "structure_before_relaxing_A": {"symbols": ["O", "O", "O", "O", "O", "O", "O", "O", "O", "O", "O", "O", "O", "O", "O", "O", "O", "O", "O", "O", "O", "O", "O", "O", "O", "O", "O", "O", "O", "O", "O", "O", "O", "Al", "Al", "Al", "Sc", "Sc", "Sc", "Sc", "Sc", "Sc", "Sc", "Sc", "La", "La", "La", "La", "La", "La", "La", "La", "La", "La", "La", "O", "O", "O", "O", "O", "O", "O", "O", "O", "O", "O", "O", "O", "O", "O", "O", "O", "O", "O", "O", "O", "O", "O", "O", "O", "O", "O", "O", "O", "O", "O", "O", "O", "O", "O", "O", "O", "O", "O", "Zr", "Zr", "Zr", "Hf", "Hf", "Hf", "Hf", "Hf", "Hf", "Hf", "Zr", "Zr", "Zr", "Sr", "Sr", "Sr", "Sr", "Sr", "Sr", "Sr", "Sr", "Sr", "Sr", "Sr", "Sr", "Sr"], "cell": [[5.796, 0.0, 0.0], [0.0, 5.796, 0.0], [-0.019075, -0.086919, 48.150745]], "positions": [[1.203031, 1.497949, 47.800749], [1.217824, 1.553261, 7.48138], [1.213542, 1.521654, 15.312756], [4.231623, 1.177466, 8.191611], [4.227341, 1.145859, 16.022987], [1.54102, 4.500008, 47.79051], [1.555813, 4.55532, 7.471141], [1.551531, 4.523713, 15.302517], [4.569612, 4.179525, 8.181372], [4.56533, 4.147918, 16.012748], [0.494972, 0.129498, 1.847747], [0.49069, 0.097891, 9.679123], [0.486408, 0.066284, 17.510499], [2.352315, 3.069346, 1.948454], [2.348033, 3.037739, 9.77983], [2.343751, 3.006132, 17.611206], [1.159067, 1.721448, 4.262638], [1.154785, 1.689841, 12.094014], [1.150503, 1.658234, 19.92539], [4.06219, 1.13677, 3.536118], [4.057908, 1.105163, 11.367494], [4.053626, 1.073556, 19.19887], [1.729528, 4.627624, 4.295258], [1.725246, 4.596017, 12.126634], [1.720964, 4.56441, 19.95801], [4.632651, 4.042945, 3.568738], [4.628369, 4.011338, 11.400114], [4.624087, 3.979731, 19.23149], [5.296746, 5.634895, 5.983629], [5.292464, 5.603288, 13.815005], [3.439403, 2.695047, 5.882922], [3.435121, 2.66344, 13.714298], [3.430839, 2.631833, 21.545674], [-0.0, -0.0, 0.0], [5.791718, 5.764393, 7.831376], [5.787436, 5.732786, 15.662752], [2.893718, 2.866393, 7.831376], [2.889436, 2.834786, 15.662752], [5.793859, 5.780197, 3.915688], [5.789577, 5.74859, 11.747064], [5.785295, 5.716983, 19.57844], [2.895859, 2.882197, 3.915688], [2.891577, 2.85059, 11.747064], [2.887295, 2.818983, 19.57844], [2.928296, 5.580684, 1.915269], [2.924014, 5.549077, 9.746645], [2.919732, 5.51747, 17.578021], [5.76486, 2.650863, 1.91661], [5.760578, 2.619256, 9.747986], [5.756296, 2.587649, 17.579362], [2.863422, 0.18371, 5.916106], [2.85914, 0.152103, 13.747482], [0.026858, 3.113531, 5.914765], [0.022576, 3.081924, 13.746141], [0.018294, 3.050317, 21.577517], [1.247935, 1.562676, 23.273614], [1.245689, 1.562676, 31.462679], [1.243443, 1.562676, 39.651744], [4.133394, 1.17099, 23.893874], [4.131148, 1.17099, 32.082939], [4.128902, 1.17099, 40.272004], [4.145731, 1.257909, 0.310324], [1.637932, 4.451172, 23.273226], [1.635686, 4.451172, 31.462291], [1.63344, 4.451172, 39.651356], [4.523391, 4.059486, 23.893485], [4.521145, 4.059486, 32.08255], [4.518899, 4.059486, 40.271615], [4.535728, 4.146405, 0.309935], [0.404258, 0.007796, 25.63873], [0.402012, 0.007796, 33.827795], [0.399766, 0.007796, 42.01686], [2.467945, 2.905796, 25.622903], [2.465699, 2.905796, 33.811968], [2.463453, 2.905796, 42.001033], [1.23427, 1.553172, 27.988406], [1.232024, 1.553172, 36.177471], [1.229778, 1.553172, 44.366536], [4.144812, 1.161486, 27.368147], [4.142566, 1.161486, 35.557212], [4.14032, 1.161486, 43.746277], [1.624268, 4.460676, 27.988018], [1.622022, 4.460676, 36.177083], [1.619776, 4.460676, 44.366148], [4.534809, 4.06899, 27.367759], [4.532563, 4.06899, 35.556824], [4.530317, 4.06899, 43.745889], [5.367068, 5.614366, 21.52837], [5.364822, 5.614366, 29.717435], [5.362576, 5.614366, 37.9065], [5.36033, 5.614366, 46.095565], [3.301135, 2.716366, 29.733262], [3.298889, 2.716366, 37.922327], [3.296643, 2.716366, 46.111392], [5.783663, 5.709081, 23.58355], [5.781417, 5.709081, 31.772615], [5.779171, 5.709081, 39.96168], [2.885663, 2.811081, 23.58355], [2.883417, 2.811081, 31.772615], [2.881171, 2.811081, 39.96168], [2.898, 2.898, 0.0], [5.78254, 5.709081, 27.678082], [5.780294, 5.709081, 35.867147], [5.778048, 5.709081, 44.056212], [2.88454, 2.811081, 27.678082], [2.882294, 2.811081, 35.867147], [2.880048, 2.811081, 44.056212], [2.918102, 5.551272, 25.630161], [2.915856, 5.551272, 33.819226], [2.91361, 5.551272, 42.008291], [5.750101, 2.653272, 25.631471], [5.747855, 2.653272, 33.820536], [5.745609, 2.653272, 42.009601], [2.853224, 0.07089, 21.536939], [2.850978, 0.07089, 29.726004], [2.848732, 0.07089, 37.915069], [2.846486, 0.07089, 46.104134], [0.018979, 2.96889, 29.724694], [0.016733, 2.96889, 37.913759], [0.014487, 2.96889, 46.102824]]}, "structure_after_relaxing_A": {"symbols": ["O", "O", "O", "O", "O", "O", "O", "O", "O", "O", "O", "O", "O", "O", "O", "O", "O", "O", "O", "O", "O", "O", "O", "O", "O", "O", "O", "O", "O", "O", "O", "O", "O", "Al", "Al", "Al", "Sc", "Sc", "Sc", "Sc", "Sc", "Sc", "Sc", "Sc", "La", "La", "La", "La", "La", "La", "La", "La", "La", "La", "La", "O", "O", "O", "O", "O", "O", "O", "O", "O", "O", "O", "O", "O", "O", "O", "O", "O", "O", "O", "O", "O", "O", "O", "O", "O", "O", "O", "O", "O", "O", "O", "O", "O", "O", "O", "O", "O", "O", "O", "Zr", "Zr", "Zr", "Hf", "Hf", "Hf", "Hf", "Hf", "Hf", "Hf", "Zr", "Zr", "Zr", "Sr", "Sr", "Sr", "Sr", "Sr", "Sr", "Sr", "Sr", "Sr", "Sr", "Sr", "Sr", "Sr"], "cell": [[5.796, 0.0, 0.0], [0.0, 5.796, 0.0], [-0.019075, -0.086919, 48.150745]], "positions": [[1.302636, 1.42053, 47.876017], [1.217824, 1.553261, 7.48138], [1.209693, 1.523728, 15.300023], [4.231623, 1.177466, 8.191611], [4.223949, 1.14206, 16.012871], [1.495913, 4.394057, 47.854759], [1.555813, 4.55532, 7.471141], [1.551936, 4.52232, 15.296635], [4.569612, 4.179525, 8.181372], [4.562459, 4.14836, 16.008515], [0.45257, 0.100474, 1.821669], [0.49069, 0.097891, 9.679123], [0.490113, 0.065454, 17.48701], [2.395855, 3.037444, 1.918757], [2.348033, 3.037739, 9.77983], [2.347789, 2.986676, 17.605281], [1.14334, 1.736299, 4.222277], [1.154785, 1.689841, 12.094014], [1.132496, 1.652713, 19.901342], [4.043782, 1.125397, 3.510886], [4.057908, 1.105163, 11.367494], [4.075153, 1.110148, 19.166484], [1.743097, 4.640699, 4.256622], [1.725246, 4.596017, 12.126634], [1.624007, 4.474799, 19.914243], [4.65214, 4.020199, 3.558278], [4.628369, 4.011338, 11.400114], [4.581519, 3.994258, 19.212157], [5.29766, 5.633019, 5.970516], [5.292464, 5.603288, 13.815005], [3.432763, 2.692326, 5.871244], [3.435121, 2.66344, 13.714298], [3.426616, 2.703931, 21.61408], [0.045708, -0.030324, -0.071801], [5.791718, 5.764393, 7.831376], [5.788711, 5.736256, 15.652534], [2.893718, 2.866393, 7.831376], [2.886324, 2.832054, 15.661701], [5.783847, 5.78141, 3.887221], [5.789577, 5.74859, 11.747064], [5.787892, 5.71295, 19.526858], [2.901405, 2.890544, 3.904567], [2.891577, 2.85059, 11.747064], [2.87292, 2.812899, 19.579378], [2.900058, 5.628164, 1.860465], [2.924014, 5.549077, 9.746645], [2.928563, 5.515349, 17.576103], [5.76467, 2.673994, 1.880881], [5.760578, 2.619256, 9.747986], [5.751067, 2.595954, 17.570633], [2.860317, 0.183556, 5.906152], [2.85914, 0.152103, 13.747482], [0.025907, 3.11433, 5.903934], [0.022576, 3.081924, 13.746141], [0.029424, 3.062414, 21.462482], [1.20212, 1.619649, 23.2184], [1.245689, 1.562676, 31.462679], [1.237784, 1.564422, 39.667082], [4.11497, 1.173007, 23.957665], [4.131148, 1.17099, 32.082939], [4.118256, 1.160448, 40.278402], [4.275893, 1.314059, 0.304128], [1.609459, 4.440618, 23.247301], [1.635686, 4.451172, 31.462291], [1.639394, 4.45571, 39.665636], [4.519769, 4.066492, 23.944988], [4.521145, 4.059486, 32.08255], [4.527349, 4.045562, 40.277926], [4.47543, 4.267732, 0.294913], [0.431343, 0.028641, 25.650737], [0.402012, 0.007796, 33.827795], [0.371824, 0.001665, 42.056686], [2.449435, 2.911662, 25.638302], [2.465699, 2.905796, 33.811968], [2.474449, 2.900781, 42.007154], [1.242369, 1.554931, 28.00818], [1.232024, 1.553172, 36.177471], [1.209396, 1.569674, 44.372121], [4.156447, 1.177187, 27.375396], [4.142566, 1.161486, 35.557212], [4.118643, 1.1355, 43.801693], [1.622651, 4.463047, 28.000486], [1.622022, 4.460676, 36.177083], [1.628558, 4.463197, 44.375881], [4.527453, 4.086424, 27.369035], [4.532563, 4.06899, 35.556824], [4.53481, 4.058617, 43.811081], [5.32116, 5.540821, 21.593073], [5.362919, 5.616166, 29.720134], [5.362576, 5.614366, 37.9065], [5.427633, 5.642567, 46.214836], [3.307203, 2.720698, 29.737221], [3.298889, 2.716366, 37.922327], [3.287677, 2.727166, 46.094698], [5.763375, 5.736356, 23.596505], [5.781417, 5.709081, 31.772615], [5.777768, 5.705948, 39.990711], [2.893599, 2.824599, 23.603808], [2.883417, 2.811081, 31.772615], [2.882912, 2.809238, 39.962091], [2.865126, 2.88145, -0.091141], [5.788177, 5.716063, 27.686489], [5.780294, 5.709081, 35.867147], [5.77248, 5.705006, 44.149038], [2.883973, 2.814351, 27.689671], [2.882294, 2.811081, 35.867147], [2.867709, 2.799677, 44.047099], [2.924602, 5.548464, 25.669137], [2.915856, 5.551272, 33.819226], [2.904541, 5.551865, 42.035752], [5.746413, 2.663159, 25.657072], [5.747855, 2.653272, 33.820536], [5.743877, 2.647645, 42.044124], [2.843846, 0.109802, 21.500708], [2.852997, 0.072882, 29.737703], [2.848732, 0.07089, 37.915069], [2.862408, 0.012619, 46.139159], [0.019696, 2.972538, 29.735947], [0.016733, 2.96889, 37.913759], [0.000432, 2.946794, 46.149945]]}}, "run_times": ["r²SCAN relaxation of a strained layer in the DFT code, 4 runs (20 atoms): 70 to 98 s each on 16 vCPUs (AMD EPYC, Intel Xeon).", "r²SCAN bands and permittivity of a strained layer in the DFT code, 2 runs (20 atoms): 147 to 172 s each on 16 vCPUs (AMD EPYC, Intel Xeon).", "r²SCAN, HSE06, dielectric-dependent hybrid and spin–orbit levels of a strained layer in the DFT code, 2 runs (20 atoms): 157 to 231 s each on 16 vCPUs (AMD EPYC, Intel Xeon).", "r²SCAN relaxation of the superlattice (120 atoms): 229 s on 16 vCPUs (AMD EPYC)."]}